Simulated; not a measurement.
{"material": "amorphous N₅₂Si₄₈ at 2.982 g/cm³", "nominal_atomic_percent": {"N": 52.0, "Si": 48.0}, "how_its_cells_were_made": "Learned potentials (NEPs) cooled 6 melts of about 100 atoms (starting temperature 4300 to 4800 K) at 7.7 to 480 K/ps, at the stated density. Of several coolings of each, the amorphous one of lowest energy was annealed by the learned potential PET-MAD. The amorphous ones were 6 from NEP89. VASP, in r²SCAN+rVV10 without spin, then relaxed each glass's atoms at 0 K. Springs hindered gas molecules from forming while it was hot. The density is an input. So fast a quench leaves far more dangling bonds than a real film has, and the composition may really crystallise or unmix.", "cell": "Number 5 of 6. One cell's values scatter about the glass's.", "atoms_in_the_cell": {"N": 52, "Si": 48}, "structure": {"method": "A learned potential's quench, last relaxed in r²SCAN+rVV10 by our DFT code.", "cubic_cell_side_angstrom": 10.496, "positions_angstrom": {"N": [[5.96, 4.76, 3.4], [4.1, 2.23, 7.69], [6.27, 7.65, 2.59], [5.71, 10.4, 2.06], [4.25, 10.19, 6.37], [8.4, 0.5, 3.4], [5.36, 0.3, 9.1], [3.01, 10.3, 2.78], [6.26, 5.49, 0.62], [6.54, 1.3, 6.75], [9.35, 1.24, 0.64], [8.9, 4.37, 7.57], [0.48, 10.41, 3.37], [0.2, 9.32, 9.78], [8.7, 2.55, 5.26], [6.65, 9.03, 7.41], [1.19, 6.74, 5.44], [0.76, 4.99, 3.29], [3.35, 0.86, 0.36], [2.82, 5.29, 1.37], [9.66, 8.24, 4.11], [10.21, 1.78, 7.57], [6.89, 6.93, 5.12], [3.91, 5.21, 8.14], [0.67, 3.83, 5.79], [2.26, 0.35, 8.3], [6.8, 5.96, 8.39], [4.05, 8.25, 1.36], [1.9, 7.6, 3.01], [6.25, 8.24, 10.27], [1.76, 3.42, 8.6], [4.04, 3.82, 10.25], [6.47, 9.7, 4.72], [6.24, 2.0, 4.03], [0.34, 6.8, 1.1], [1.84, 9.2, 5.27], [1.43, 2.91, 1.45], [9.32, 5.73, 5.36], [8.65, 6.68, 10.4], [0.59, 6.11, 7.84], [8.38, 6.3, 2.68], [4.14, 2.57, 2.31], [4.25, 8.2, 4.32], [6.6, 2.87, 1.29], [9.13, 3.97, 0.61], [6.5, 4.04, 6.18], [8.17, 9.88, 9.22], [6.44, 3.22, 8.94], [9.09, 9.03, 1.51], [2.17, 1.41, 5.61], [8.58, 7.47, 7.29], [3.28, 7.54, 6.91]], "Si": [[9.77, 3.15, 6.54], [6.99, 2.49, 5.54], [6.74, 7.21, 7.03], [9.16, 7.27, 1.44], [1.09, 0.22, 4.99], [3.31, 8.58, 2.88], [4.47, 6.29, 6.94], [0.94, 9.44, 8.18], [3.21, 5.67, 10.05], [1.01, 1.87, 8.76], [6.51, 9.53, 9.16], [6.69, 0.4, 3.46], [9.26, 10.08, 0.05], [3.48, 3.62, 8.49], [5.7, 1.8, 8.21], [0.88, 3.17, 3.13], [0.64, 1.58, 0.59], [9.43, 9.69, 3.11], [1.48, 10.36, 1.91], [6.69, 5.93, 2.29], [9.79, 5.29, 10.46], [1.12, 8.44, 0.51], [3.45, 8.79, 5.72], [6.99, 6.6, 9.98], [3.06, 3.53, 1.28], [9.1, 2.18, 3.53], [1.54, 6.08, 2.22], [1.14, 5.04, 9.1], [10.02, 0.21, 6.76], [3.64, 10.41, 9.55], [0.43, 5.28, 4.95], [4.11, 0.81, 1.86], [9.48, 6.0, 7.11], [8.41, 2.69, 1.32], [5.95, 8.13, 4.19], [2.26, 3.12, 5.04], [1.55, 7.31, 7.05], [8.51, 9.17, 7.62], [3.31, 8.06, 10.28], [5.69, 5.21, 5.13], [5.97, 10.23, 6.27], [8.59, 6.83, 4.33], [3.2, 0.98, 6.88], [0.93, 8.01, 4.38], [5.72, 3.1, 2.8], [5.67, 8.71, 1.39], [5.89, 3.84, 0.02], [7.17, 4.37, 7.82]]}}, "density": {"method": "It's an input.", "g_per_cm3": 2.98}, "pressure": {"method": "The static pressure at that density, in r²SCAN+rVV10 by our DFT code.", "known_error": "It was within 1.5 GPa of VASP's in 19 films. It depends on the quench, and isn't a prediction of a deposited film's stress.", "gpa": -4.1}, "thermal_conductivity": {"method": "Calculated by the harmonic theory of Allen and Feldman, in r²SCAN+rVV10 without spin, by our plane-wave PAW DFT code. That relaxed the cell's atoms again at its volume, to 0.003 eV/Å, and found its force constants by perturbation theory, at 500 eV and the k-point (¼, ¼, ¼). They were interpolated to 4×4×4 wavevectors, with the long-ranged forces of the Born charges. A mode's diffusivity sums its couplings to the others by the heat flux, and we gave that sum's delta function a Gaussian's standard deviation of 1.7 meV, which is four spacings of the lower half of the modes. The modes have Bose–Einstein statistics, and the structure is frozen at every temperature. Anharmonicity, the long free paths of sound waves, any electrons' heat and a film's interfaces are left out.", "known_error": "It failed its check, and can read far too low. For 17 films of silicon nitride, silicon and carbon at room temperature, it gave a median 0.7 of the measured value, and 0.4 to 1.0 for eight in ten. It told them apart no better than one constant does. Hydrogenated silicon came out at a third of the measured value, and a bulk diamond-like carbon at under a tenth. Three carbon films read 0.8 to 1.5 at room temperature, and 0.4 to 0.9 at 100 K.", "cautions": ["Some of these results are doubtful; see the notes after them."], "at_300_k_w_per_m_k": 1.35, "along_x_y_and_z_at_300_k_w_per_m_k": [1.26, 1.43, 1.37], "by_temperature_w_per_m_k": {"100 K": 0.514, "150 K": 0.824, "200 K": 1.06, "250 K": 1.23, "300 K": 1.35, "400 K": 1.52, "500 K": 1.61, "600 K": 1.67}, "notes_on_the_results": {"cautions": ["In this cell, halving or doubling the Gaussian changes the value at 100 K by 22%."]}}, "dielectric_response": {"method": "Perturbation theory in r²SCAN+rVV10 by our DFT code, on a shifted 2×2×2 mesh, with the ions' part from the harmonic modes at Γ. One soft mode can dominate that part in a cell.", "known_error": "These weren't checked against measurements, and defect levels in a quenched cell's gap can inflate them. In 16 cells the electronic constant was a median 7% above that of a method in VASP, and the static one 11%.", "electronic_dielectric_constant": 5.48, "static_dielectric_constant": 10.9, "mean_born_charges_e": {"N": -2.71, "Si": 2.93}}, "run_times": ["r²SCAN+rVV10 relaxation, perturbation theory with a field and Allen–Feldman sums in our DFT code (100 atoms): 579 s on 16 vCPUs (AMD EPYC)."]}